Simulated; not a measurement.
{"formula": "GaF3", "space_group": "R-3c", "property": "point defect", "of": {"defect": "Zn on Ga's site"}, "method": {"name": "r²SCAN supercell at one k-point, searched from several starting structures in PBEsol, corrected for its size, and set against HSE06's band edges", "program": "VASP 6.6.1, with our DFT code for the band edges and the permittivity, and pydefect 0.10.1 for the correction", "known_error": "Twenty-four acceptors' levels were 0.26 eV from measured ones on average, and mostly too deep, and localised holes were up to 0.8 eV too deep; formation energies were 0.5 eV off for Schottky and Frenkel pairs, nearly all in halides, and a like calculation of neutral oxygen vacancies was 0.8 eV off."}, "notes": ["Charges from +1 to −1 were calculated, in a supercell of 64 atoms whose images lie 9.9 Å apart. There, at one mean-value k-point, away from Γ, VASP relaxed nine defect structures with PBEsol, and then, with r²SCAN, the best at each charge that the defect held. A relaxation stops, often at its first step in the second functional, once it is predicted to gain under 4 meV more in the first or 8 meV in the second, and that gain is counted. One that runs out of steps may have up to 50 meV left. The size correction (after Kumagai and Oba) uses a static permittivity of 5.8 to 6.6 by axis.", "No charge more negative than −1 was calculated, so any level at which this Zn takes electrons into its own s shell is missing. Only the nearest neighbours are listed, so longer bonds may be left out. HSE06 often makes so wide a gap too narrow, by a few tenths of an eV or, in the widest, by over 2 eV, so levels may lie further from one edge or both than is given, and one just inside the true gap may be missed. The edges' error also passes into the formation energies of charged states, and of those with a shallow or localised carrier.", "The remaining notes are on the crystal's structure and ground state.", "The gap of a halide in r²SCAN is typically 25 to 35% too narrow, by our tests."], "caution": "Some of these results are doubtful; see the notes after them.", "values": {"host_band_gap_eV": 7.75, "stable_charges": [0, -1], "further_charges_may_be_stable": true, "transition_levels": [{"charges": "0/-1", "above_valence_band_eV": 3.69, "below_conduction_band_eV": 4.05, "kind": "hole localised at the defect"}], "formation_energy_with_fermi_level_at_valence_band_top_eV": {"0": 0.62, "-1": 4.31}, "formation_energy_with_fermi_level_in_mid_gap_eV": 0.44, "growth_for_these_energies": {"favours_the_defect": "most", "chemical_potentials_from_elements_at_0_K_eV": {"Zn": -5.59, "Ga": -8.34}, "in_equilibrium_with": ["F₂ gas at 1000 K and 1 bar", "solid ZnF₂ from the Materials Project"]}, "unpaired_electrons": {"0": 1, "-1": 0}, "capture_of_a_carrier": {"charge_before": 0, "captures": "electron", "zero_phonon_line_eV": 4.05, "relaxation_energy_eV": 1.48, "mean_phonon_energy_meV": 73, "huang_rhys_factor": 20.4, "classical_barrier_to_nonradiative_capture_eV": 1.11, "emission_peak_if_radiative_eV": 2.57, "emission_width_at_300_K_eV": 0.82}}, "structure": {"cell": {"a": 4.936, "c": 13.1}, "sites": [["Ga", "6b", 0, 0, 0], ["F", "18e", 0.3805, 0, 0.25]], "relaxed_in": "r²SCAN", "starting_structure": "a measured one from the Crystallography Open Database"}, "ground_state": {"method": "r²SCAN", "program": "our DFT code", "energy_above_hull_meV_per_atom": 0, "magnetic_order": "none"}, "notes_on_the_results": {"notes": ["Aligned by the mean electrostatic potential, HSE06's valence-band top lies 1.13 eV below r²SCAN's, and its conduction-band bottom 0.41 eV above r²SCAN's, whose gap is 6.21 eV with the supercell's settings. Unless it is said below, a deep level stays put while those edges move, so its depth changes by that edge's shift.", "At the level (0/−1) the hole is localised on a single Zn (one with 6 F neighbours). Its energy is taken from the orbital that it empties, in the distorted cell with that orbital filled, since r²SCAN would spread it out, and moves with the valence-band top from r²SCAN to HSE06. It isn't known whether the defect can turn positive, since no starting structure put a second hole into the first one's distortion.", "At a charge of −1, it has 6 F at 1.99 Å, where Ga had 6 F at 1.89 Å. At a charge of 0 the defect has the localised hole. 62% of its orbital is on one Zn, with 33% in all on four F nearby. The Zn's 6 bonds to F, of 1.99 Å, shorten by between 0.00 and 0.13 Å.", "At a charge of 0 the defect can capture an electron from the conduction-band bottom, which frees 4.05 eV. The atoms then move, by 1.8 amu^½ Å in mass-weighted distance, and give 1.48 eV to phonons, so the emission peaks at 2.57 eV. Of that relaxation, 0.60 eV is the correction for the cell's size, mostly for the ions' polarisation beyond it. The motion and its forces are only those within the cell. By the forces that set off that motion, the phonons' mean energy is 73 meV, and so the Huang–Rhys factor is 20. That makes the band 0.77 eV wide at half its height in the cold, and 0.82 eV at 300 K. The two states' parabolas cross 1.1 eV up, which is the classical barrier to capture without light. Any error in HSE06's gap passes into these energies. Stiff modes rule the phonons' mean energy, so the Huang–Rhys factor is a lower bound. In our tests in GaN, this method's emission peaks were 0.15 to 0.9 eV too low.", "These further numbers aren't settled. A state at a charge of +1 isn't counted, since this method can't put a further, loosely held hole on the same footing as the trapped first one. If it is counted, then by r²SCAN's own states, at +1, 0 and −1, without the trapped one, (+1/0) lies 1.26 eV above the valence-band top.", "By this method a hole also traps itself in the perfect crystal, by 1.77 eV, so no more than the rest of its depth binds it to the defect.", "F₂ is taken as no richer than at 1000 K and 1 bar, and all else is at 0 K. With the Fermi level less than 3.43 eV below the conduction-band bottom its energy is below zero, so it would form until it had pushed the Fermi level back."]}, "run_times": {"this_property": ["Our DFT code, r²SCAN single point (8 atoms, 100 k-points): 3 s on 4 vCPUs (AMD EPYC 9R45).", "Our DFT code, HSE06 single point with band energies (8 atoms, 4×4×4 k-mesh, bands at 2 k-points): 14 s on 16 vCPUs (Intel Xeon).", "Our DFT code, r²SCAN single point with band energies (8 atoms, 6×6×6 k-mesh, bands at 4 k-points): 5 s on 4 vCPUs (Intel Xeon).", "Our DFT code, r²SCAN DFPT Γ-point phonons, permittivity and Born charges with their ground state (8 atoms, 100 k-points, further k-points of its own for the field's response): 25 s on 4 vCPUs (AMD EPYC).", "pydefect, finite-size charge corrections, 15 runs: 2 to 3 s each on 4 vCPUs (AMD EPYC), summing to 33 s.", "Its runs, timed or not, include those on the perfect crystal, and any on an element, but not those behind its hull of competing phases."]}}